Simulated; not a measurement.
{"formula": "HfWMn4", "space_group": "F-43m", "property": "magnetic ground state among collinear orders", "method": {"name": "r²SCAN", "program": "dft", "known_error": "On metals of V to Ni other than oxides and halides in our tests, it told rightly whether a magnet has a net moment or is an antiferromagnet in 82 of 96, made strong magnets' net moments 14% too large on average, and gave moments to 13 of 22 that have no magnetic order. Its competing phases and elements may have used any of our builds. Put on one zero, their energies agreed within 0.13 meV per atom in nine of ten, but about one magnetic run in fifty ended in another state."}, "notes": ["The moments are spins alone, and a site's is that within a sphere whose radius is about 0.4 of its atom's shortest bond.", "The values with spin–orbit coupling rest on a further run, with no atom moved and the spins started along c. All the others leave it out.", "Plain r²SCAN's moments in the antiferromagnetic metals that we tested were about right where the measured ones are large, but 1 to 2 μB too high where those are about 2 μB or less. Plain r²SCAN also gives moments, small or large, to many metals that have no magnetic order."], "caution": "Some of these results are doubtful; see the notes after them.", "values": {"magnetic_order": "antiferromagnetic", "kind_of_order_is_decided_in_this_method": true, "net_moment_μB_per_formula_unit": 0.0, "site_moments_μB": {"Mn": [3.0, -3.0]}, "with_spin_orbit": {"sizes_of_spin_moments_μB": {"Mn": 2.99}}, "without_it_on_the_same_k_points": {"sizes_of_spin_moments_μB": {"Mn": 3.0}}, "list_of_orders": [{"order": "the ground state's order (spins opposed in 2/3 of the Mn–Mn pairs at 2.50 Å and 1/3 at 4.32 Å)", "energy_meV_per_magnetic_atom": -148}, {"order": "spins opposed in 2/3 of the Mn–Mn pairs at 2.50 Å and 2/3 at 4.32 Å", "energy_meV_per_magnetic_atom": -116}, {"order": "spins opposed in 1/3 of the Mn–Mn pairs at 2.50 Å and 2/3 at 4.32 Å", "energy_meV_per_magnetic_atom": -110}, {"order": "Mn opposed to W (spins opposed in none of the Mn–Mn pairs at 2.50 Å, all of the Mn–W pairs at 2.93 Å and none of the Mn–Mn pairs at 4.32 Å) (1.0 μB on W and 2.1 μB on Mn)", "energy_meV_per_magnetic_atom": 0}]}, "structure": {"cell": {"a": 7.058}, "sites": [["Hf", "4a", 0, 0, 0], ["W", "4c", 0.25, 0.25, 0.25], ["Mn", "16e", 0.6248, 0.6248, 0.6248]], "relaxed_in": "r²SCAN", "starting_structure": "a calculated one from the Alexandria database"}, "ground_state": {"method": "r²SCAN", "program": "dft", "energy_above_hull_meV_per_atom": 116}, "notes_on_the_results": {"notes": ["By their coarse meshes of k-points, the list's energies can be several meV off.", "Spins are opposed in 2/3 of the Mn–Mn pairs at 2.50 Å.", "This is the lowest state found from 24 collinear starts. The list's distances and energies, per Mn, are from rougher runs with fewer k-points, on one structure close to the final one. With the two compared states relaxed and with the full k-points, this state lies 99 meV per Mn below the state that parallel spins led to. Some spins of a parallel start turned over by themselves, so there is no relaxed parallel state to compare with. The list leaves out further states, from −76 up.", "In its magnetic order, a distortion strains the crystal by up to 1.1% and shifts atoms by up to 0.04 Å, which is averaged out in the structure that is given."]}}